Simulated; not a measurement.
{"formula": "Ca4PdO6", "space_group": "R-3c", "property": "surface energy and band edges", "of": {"face": "(0 1 -1 2)", "terminations": ["O, with Ca at 1.07 Å beneath it as cut", "O, with 2 Ca at 1.19 Å beneath it as cut"]}, "method": {"name": "r²SCAN on a slab", "program": "dft"}, "notes": ["The cut isn't flat, but goes round some atoms.", "The cut breaks 26.4 Ca–O (2.32 to 2.69 Å) and 3.3 Pd–O (2.02 Å) bonds per nm², for the two new faces together.", "The slab's two sides differ, so its energy and stress are their means, and any pair of numbers is in the order of the terminations.", "The slab is bare and stoichiometric. A learned potential (PET-OMat) chose its cut.", "The remaining notes are on the crystal's structure and ground state.", "In our tests on compounds of Rh, Ir, Pd, Pt or Au with oxygen or a halogen, the gap in r²SCAN was typically 30 to 50% narrower than HSE06's, which may itself be too wide."], "caution": "Some of these results are doubtful; see the notes after them.", "structure": {"cell": {"a": 9.28, "c": 11.182}, "sites": [["Ca", "6a", 0, 0, 0.25], ["Ca", "18e", 0.3662, 0, 0.25], ["Pd", "6b", 0, 0, 0], ["O", "36f", 0.0331, 0.1917, 0.3957]], "relaxed_in": "r²SCAN", "starting_structure": "a calculated one from the Materials Project", "slab": {"atoms": 110, "thickness_A": 22.9, "surface_cell": {"a": 6.53, "b": 9.28, "gamma": 90.0}}}, "values": {"mean_surface_energy_J_per_m2": null, "ionisation_energy_eV": null, "electron_affinity_eV": null}, "ground_state": {"method": "r²SCAN", "program": "dft", "energy_above_hull_meV_per_atom": 0, "magnetic_order": "none"}, "notes_on_the_results": {"notes": ["As cut, the slab has an electric field inside, from a polar cut or from charge that passes between its sides, and it wasn't relaxed. Another termination of this face needn't have one. Such a field tilts a slab's levels, and makes its energy depend on its thickness. So its figures are unreliable, and none is given as a value."], "on_the_method": {"known_error": "None applies, since it gives no value."}}, "run_times": {"this_property": ["The learned potential PET-OMat, first guess at the structure, which DFT may not use (22 atoms): 6 s on 4 vCPUs (AMD EPYC).", "The learned potential PET-OMat, screening and relaxations of candidate slabs, 3 runs (at most 128 atoms): from 1.8 min (1 face) to 7.0 min (12 faces) on 16 vCPUs (AMD EPYC), summing to 12 min.", "r²SCAN relaxation in a fixed cell, 8 runs (cell with vacuum): from 26 s (66 atoms, 6 k-points, 5 steps) to 71 s (110 atoms, 6 k-points, 6 steps) on 16 vCPUs (AMD EPYC), summing to 5.9 min.", "r²SCAN single point, 16 runs: from 15 s (66 atoms, 4 k-points, cell with vacuum) to 5.3 min (110 atoms, 54 k-points, cell with vacuum) on 16 vCPUs (AMD EPYC), summing to 18 min.", "r²SCAN single point, 4 runs: from 12 s (22 atoms, 4×4×4 k-mesh) to 30 s (44 atoms, 4 k-points, cell with vacuum) on 4 vCPUs (AMD EPYC), summing to 81 s.", "r²SCAN single point with band energies, 4 runs (cell with vacuum): from 95 s to 3.0 min (both of those: 110 atoms, 12 k-points, bands at 17 k-points) on 16 vCPUs (AMD EPYC), summing to 9.0 min.", "r²SCAN single point with band energies (22 atoms, 32 k-points, bands at 1 k-point): 10 s on 4 vCPUs (AMD EPYC).", "HSE06 single point with band energies (22 atoms, 32 k-points, bands at 3 k-points): 28 s on 16 vCPUs (AMD EPYC).", "HSE06 single point, 4 runs (4 k-points, cell with vacuum): from 40 s (44 atoms) to 1.9 min (66 atoms) on 16 vCPUs (AMD EPYC), summing to 5.0 min.", "Together these used 13 vCPU-hours.", "These runs were for 5 cuts of its faces together."]}}